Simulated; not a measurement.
{"formula": "Au3InGa2", "space_group": "P2_1/m", "property": "optical response and colour of a metal", "method": {"name": "r²SCAN", "program": "dft", "known_error": "In our tests on 21 metals, its reflectance near 633 nm missed the measured one by 4 percentage points in the median, but by 19 to 28 in copper, TiN and AuAl₂, and in an earlier test by 38 in VN."}, "notes": ["The spectrum is that of independent particles, without local fields or spin–orbit coupling. The free electrons' damping isn't calculated, but taken as 0.1 eV. The transitions between bands are smeared by 0.1 eV, and their lifetimes, which would smooth peaks and dips, are left out.", "A reflectance is a flat surface's at normal incidence, and the colour is that of its mirror reflection in daylight. They and ε are means over polarisations. The film is free-standing and has that mean ε, and the sunlight is AM1.5G. The sphere is far smaller than the wavelength, and a value for a range is a mean over photon energy.", "r²SCAN puts the filled d bands of Au too high, so any transitions from them begin too low, in a true metal by some tenths of an eV.", "The lowest plasmon is taken as the first energy at which ε₁ rises through zero with an ε₂ under 2, or under 5 if that zero is sharp. The strongest peak of energy loss can lie far higher. Over 8 eV ε₁ often grazes zero, so the plasmon can be many eV wide, and another zero could have counted. Its energy hasn't been tested against measurement."], "structure": {"cell": {"a": 6.528, "b": 4.302, "c": 8.491, "beta": 95.46}, "sites": [["Au", "2e", 0.1727, 0.25, 0.1565], ["Au", "2e", 0.2079, 0.25, 0.4899], ["Au", "2e", 0.3026, 0.25, 0.8435], ["In", "2e", 0.5859, 0.25, 0.3465], ["Ga", "2e", 0.6973, 0.25, 0.9798], ["Ga", "2e", 0.924, 0.25, 0.6868]], "relaxed_in": "r²SCAN", "starting_structure": "a calculated one from the Alexandria database"}, "values": {"unscreened_plasma_energy_of_free_electrons_eV": 6.42, "least_unscreened_plasma_energy_over_polarisations_eV": 5.51, "polarisation_of_plasmon_and_onset": "in the direction in which the crystal conducts best", "lowest_plasmon_eV": 11.25, "interband_onset_eV": null, "reflectance_percent": {"450 nm": 71, "550 nm": 71, "633 nm": 73, "650 nm": 73}, "permittivity_at_633_nm": {"ε1": -17, "ε2": 21}, "interband_ε2": {"0.5 eV": 124, "0.75 eV": 69, "1 eV": 45, "1.25 eV": 31, "1.5 eV": 24, "2 eV": 20, "3 eV": 9.0, "5 eV": 4.0}, "plasmonic_quality_−ε1/ε2_at_633_nm": 0.81, "colour_CIELAB": {"L*": 88, "a*": 1, "b*": 0, "C*": 1}, "sunlight_absorbed_by_an_opaque_piece_percent": 23, "daylight_through_a_10_nm_film_percent": 20, "width_of_hyperbolic_range_eV": 0.0, "absorption_of_a_small_sphere_in_water_um2_per_um3": {"400 to 700 nm": 13, "700 to 1350 nm": 2.8}, "mean_interband_ε2_from_800_to_2500_nm": 52}, "ground_state": {"method": "r²SCAN", "program": "dft", "energy_above_hull_meV_per_atom": 58, "magnetic_order": "none"}, "notes_on_the_results": {"notes": ["The free electrons' plasma energy is 6.42 eV (7.5 along b, 6.1 at 48° from a and 5.5 at 42° from c). The plasmon is given for light polarised in the direction in which the crystal conducts best. With the transitions between bands, the lowest plasmon lies at 11.25 eV, where that polarisation's ε₁ rises through zero and ε₂, with the free electrons' part, is 1.4.", "For light polarised in the direction in which the crystal conducts best, the ε₂ of the transitions between bands is already over 1 at 0.3 eV, the lowest energy that is looked at, so no onset is given. A clear window, in which it stays under 1 just above the plasmon, is looked for only where the plasmon lies under 5 eV.", "At 633 nm, depending on the polarisation, the reflectance runs from 69 to 79%, a contrast of 10 points.", "The absorption of a small sphere of it in water has no strong, clear peak between 0.5 and 5 eV, but rises to 127 μm² per μm³ by 5 eV. The sphere's plasmon needs ε₁ near −3.5 and a small ε₂."]}, "run_times": {"this_property": ["r²SCAN single point with independent-particle optics (12 atoms, 252 k-points, 169 bands, k·p interpolation between the k-points): 69 s on 16 vCPUs (AMD EPYC)."]}}